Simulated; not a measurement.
{"formula": "Ra2NbF8", "space_group": "Cm", "property": "refractive index and optical absorption", "method": {"name": "r²SCAN by independent particles, moved to HSE06's gap, without excitons, local fields, phonons or spin–orbit coupling", "program": "dft", "known_error": "We have no test on magnets, and in our tests on 54 other crystals with direct gaps over 1.2 eV, it missed the refractive index measured below the gap by 3% on average."}, "notes": ["Spin–orbit coupling, which is left out, may change the gap and this spectrum.", "The onsets share the error of HSE06's gap. In our one test on a magnet of a 4d or 5d metal HSE06's gap was about 2 eV wider than the measured one, and in 44 magnetic insulators of 3d metals it missed by 0.7 eV on average.", "The remaining notes are on the crystal's structure and ground state.", "Nearly all the compounds of Ra from which the hull is built are copies of like elements' compounds, so a missing competing phase is likelier than usual.", "r²SCAN can choose the wrong magnetic order, or give one to a crystal that really has none."], "caution": "Some of these results are doubtful; see the notes after them.", "structure": {"cell": {"a": 6.443, "b": 16.101, "c": 4.264, "beta": 124.68}, "sites": [["Ra", "4b", 0, 0.163, 0], ["Nb", "2a", 0.4902, 0, 0.0455], ["F", "2a", 0.1806, 0, 1.0545], ["F", "2a", 0.6034, 0, 0.6639], ["F", "4b", -0.0005, 0.2677, 0.4942], ["F", "4b", 0.2685, 0.4178, 0.3134], ["F", "4b", 0.2954, 0.1002, 0.7405]], "relaxed_in": "r²SCAN", "starting_structure": "a guess, made by putting other elements into another crystal's structure, with its cell estimated from like compounds, by learned potentials and a fit to DFT's volumes"}, "values": {"refractive_index_at_long_wavelengths": 1.59, "electronic_permittivity": 2.53, "refractive_index_at_589_nm": 1.6, "refractive_index_at_589_nm_by_polarisation": {"at 53° from c": 1.6, "along b": 1.61, "at 18° from a": 1.61}, "birefringence_at_long_wavelengths": 0.014, "birefringence_at_589_nm": 0.016, "abbe_number": null, "onset_of_direct_absorption_at_1_per_μm_eV": 3.76, "onset_above_band_gap_eV": 1.43, "onset_of_direct_absorption_at_10_per_μm_eV": 3.8, "direct_absorption_at_589_nm_per_μm": 0, "efficiency_of_an_ideal_solar_cell_0.5_μm_thick_by_direct_absorption_percent": 0.5}, "ground_state": {"method": "r²SCAN", "program": "dft", "energy_above_hull_meV_per_atom": 15, "magnetic_order": "antiferromagnetic"}, "notes_on_the_results": {"notes": ["Every transition is moved up by 1.54 eV, which makes the least direct gap 2.35 eV, as in HSE06. That is also its band gap, to within 0.02 eV.", "The transition across r²SCAN's least direct gap is forbidden or nearly so: its Kane energy 2|p|²/m is under 0.01 eV. No transition at that point up to 3.0 eV higher has a mean Kane energy of 1 eV.", "Direct absorption that is under 1 per μm, but can still matter in a thick piece, begins at the least direct gap of 2.35 eV.", "Some polarisation reaches 1 per μm at 3.76 eV, but from 3.91 to 5.48 eV none does, and only at 6.67 eV do they all. The first polarisation lies along c and the last at 22° from a, 79° apart. In between, the strongest absorption falls back to 0.00 per μm, at 4.05 eV.", "Up to 9 eV, the mean ε₂, smoothed by 0.1 eV, has peaks of 0.33 at 3.8 eV and 1.1 at 8.4 eV.", "The mean index rises by 0.0085 from 656 to 486 nm, for an Abbe number of 71.3, which doesn't count, since the crystal absorbs at or near those wavelengths.", "Sunlight (AM1.5G) offers 8.5 mA/cm² above the band gap of 2.33 eV, of which a film 500 nm thick on a mirror, with no reflection at its front, absorbs 0.3. With only the radiative loss of a perfect absorber with that gap, a film's efficiency would be 0.5%. That is as uncertain as the absorption near the edge.", "The shift exceeds the gap that it corrects, so the strength of the absorption near the edge is uncertain. Where that absorption is strong, the index is uncertain too, even at long wavelengths. In a magnet one shift for all transitions is crude, and those within an ion's own shell, which colour many such crystals, are missing.", "A weaker band lies below the main absorption, and the onset at 1 per μm may be either's.", "The remaining notes are on the crystal's structure and ground state.", "Without a U, the gap in r²SCAN of a compound with moments on an open d shell can be several times too narrow."]}, "run_times": {"this_property": ["HSE06 single point with band energies (22 atoms, 16 k-points, bands at 6 k-points, spin-polarised): 56 s on 32 vCPUs (Intel Xeon).", "r²SCAN single point with independent-particle optics, 2 runs (22 atoms, 144 k-points, spin-polarised): 2.2 min (1 k-point for the optics, 60 empty bands) and 2.8 h (104 empty bands, k·p interpolation between the k-points) on 16 vCPUs (Intel Xeon).", "Together these used 46 vCPU-hours."]}}